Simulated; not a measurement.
{"formula": "AlIrO4", "space_group": "Cmmm", "property": "electric field gradients and quadrupole couplings", "method": {"name": "r²SCAN", "program": "dft", "known_error": "These runs use the DFT code's usual PAW data, as the ground state did."}, "notes": ["The gradients are for atoms at rest. Vzz is the tensor's principal value of largest size. A coupling is the size of eQVzz/h, for the isotope's tabulated quadrupole moment Q (Stone, IAEA, INDC(NDS)-0833, 2021). A site's number counts its element's sites in the structure's order.", "Spin–orbit coupling is left out, which can move the gradients at and beside Ir. In our tests it moved some heavy elements' by next to nothing, and Bi's in Bi₂Se₃ by over half.", "The gradients are those of the magnetic state, whose order, uneven filling of the orbitals or slight distortion can give a site a gradient or an asymmetry that the structure's symmetry forbids. Where it makes a site's atoms differ, the largest is given. An NQR line leaves out the hyperfine field of that order, which would split it.", "The gradient at Ir depends on how its open d shell is filled, which spin–orbit coupling, left out here, can change. In our tests on four salts of Fe with nearly degenerate d orbitals, the splittings were mostly 1.6 to 3 times too large.", "The remaining notes are on the crystal's structure and ground state.", "Without a U, r²SCAN can turn an insulating oxide or halide with moments into a metal.", "The magnetic orders were compared without spin–orbit coupling, which is strong on Ir, and can change which is lowest.", "r²SCAN can give a metal moments that are too large, or that the real one lacks, and can choose the wrong order."], "caution": "Some of these results are doubtful; see the notes after them.", "structure": {"cell": {"a": 6.226, "b": 6.291, "c": 3.018}, "sites": [["Al", "2a", 0, 0, 0], ["Ir", "2c", 0.5, 0, 0.5], ["O", "4h", 0.1907, 0, 0.5], ["O", "4i", 0, 0.3019, 0]], "relaxed_in": "r²SCAN", "starting_structure": "a calculated one, made by putting other elements into a structure from the Materials Project or the Crystallography Open Database and relaxing it with the learned potential PET-OMat"}, "values": {"sites": {"Al": {"Vzz_1e21_V_per_m2": 1.06, "asymmetry": 0.83, "isotope": "27Al", "quadrupole_coupling_size_MHz": 3.75, "highest_NQR_line_MHz": 1.02}, "Ir": {"Vzz_1e21_V_per_m2": 17.0, "asymmetry": 0.77, "Vzz_axis": "along a (towards a neighbouring O)", "isotope": "191Ir", "quadrupole_coupling_size_MHz": 336, "highest_NQR_line_MHz": 184}, "O1": {"Vzz_1e21_V_per_m2": 6.63, "asymmetry": 0.63, "isotope": "17O", "quadrupole_coupling_size_MHz": 4.1, "highest_NQR_line_MHz": 1.15}, "O2": {"Vzz_1e21_V_per_m2": -5.69, "asymmetry": 0.62, "isotope": "17O", "quadrupole_coupling_size_MHz": 3.52, "highest_NQR_line_MHz": 0.992}}}, "ground_state": {"method": "r²SCAN", "program": "dft", "energy_above_hull_meV_per_atom": 41, "magnetic_order": "antiferromagnetic"}, "notes_on_the_results": {"notes": ["By Löwdin's projections in the DFT code, Ir's d orbitals hold 6.75 electrons, and dxy + dx²−y² − (dxz + dyz)/2 − dz² is +0.41, with z along the axis of Vzz. These counts move charge from anions to cations, so they compare only between sites with like neighbours, and to about 0.03 electron. A positive imbalance makes Vzz more positive, but uneven p orbitals, which aren't counted, often outweigh it.", "The gradient at Ir is less sure than the known error says.", "At Al, O1 and O2, a coarser mesh of k-points may change the gradient by up to a quarter, or by 0.04 × 10²¹ V/m² where it is small.", "Where the asymmetry is near 1, Vzz's sign and axis say little.", "The remaining notes are on the crystal's structure and ground state.", "The crystal lies 41 meV per atom above another structure of this formula, one from Alexandria in space group I4_1md.", "By the formula's charges, its Ir has four 5d electrons, and in an octahedron spin–orbit coupling usually leaves such an ion with no moment (J = 0). So the real crystal may well have no moments on Ir, and no order of them. In our tests K₂OsBr₆ and Ba₂YIrO₆ kept their moments even with the coupling, though both are really non-magnetic (Warzanowski et al., doi:10.1103/PhysRevB.108.125120, 2023; and Hammerath et al., arXiv:1707.06027, 2017).", "We don't give the band gap with spin–orbit coupling, which is in doubt."]}, "run_times": {"this_property": ["r²SCAN single point with electric field gradients (12 atoms, 1,600 k-points, spin-polarised): 1.8 min on 4 vCPUs (Intel Xeon).", "r²SCAN single point with electric field gradients on a coarser k-mesh as a check (12 atoms, 720 k-points, spin-polarised): 54 s on 4 vCPUs (Intel Xeon).", "r²SCAN single point (12 atoms, 720 k-points, spin-polarised): 27 s on 16 vCPUs (AMD EPYC).", "Together these used 18 vCPU-minutes."]}}